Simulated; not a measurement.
{"material": "In(101) on NaCl(110) (rock salt structure)", "family": "metal films on oxides and halides", "design": {"metal": "In(101)", "substrate": "NaCl(110)"}, "interface": "In(101) on NaCl(110) (rock salt structure)", "metal_structure": "body-centred tetragonal", "model": "A clean film on a clean face, at 0 K. It is strained to a common cell with at least six of its atoms to a layer, and never to a smaller one or a multiple of that, even where the two lattices match, so it usually meets the face at many different sites. The work of adhesion is the work to part them, or twice the metal's surface energy if that is less. The contact angle follows from it by the Young–Dupré equation.", "method": "r²SCAN+rVV10 with PAW, in the DFT code. The learned potential PET-MAD searched for the face's reconstruction and the film's placing, and DFT relaxed the lowest that it found, with the ceramic's lower half held and the film's outer layers rigid. There is no dipole correction. Each material's crystal, the ceramic's surface energy and the metal's were calculated once beforehand, and aren't among this design's timed runs. The crystals are from the DFT code, and a surface energy whose method isn't given above is from the DFT code.", "check_against_measurements": {"summary": "The work of adhesion was compared with published wetting, mostly read at second hand (Harding 1970, Ogino 1973, Li 1992, Gladkikh 2015, and others). Nearly all is of liquid drops, whose works were divided by 0.78, the median ratio of the liquids' measured tensions to the calculated surface energies. On 46 pairs, changes were 0.73 J/m² off, against 0.84 for predicting none, but changes of substrate alone were no better than predicting none, and Fe, Co and Ni on silica came out about 1 J/m² too low. So the least change is supported only for a change of metal. A single contact angle, fitted to all pairs, does better, at 0.60. Pairs that reacted in the laboratory were left out, though some are allowed here, such as Ti on MgO. The angle was not scored, and the height and the barrier are unchecked. Three pairs that were found later, on Y₂O₃ and BaTiO₃, were missed by 0.4 to 0.6 J/m², and leave those figures nearly as they are. Only 16 of the listed crystals were compared, so the rest are unchecked, as are films of Sb, Bi and compounds.", "properties": {"work of adhesion": {"bar": "missed, with an error in a change of 0.73 J/m² where at most 0.45 was allowed, and 73% of signs right where 80% were needed", "least_change_taken_as_resolved": "0.8 J/m²"}}, "failed": {"a work of adhesion's change between two substrates": "an error in a change of 0.68 J/m², against a bar of 0.45 and 0.60 for predicting no change"}}, "work_of_adhesion_J_per_m2": 0.34, "work_to_part_J_per_m2": 0.34, "work_to_part_before_sides_relax_J_per_m2": 0.36, "work_to_part_by_PET_MAD_J_per_m2": 0.16, "given_back_as_sides_relax_J_per_m2": {"film": 0.01, "ceramic": 0.01}, "contact_angle_degrees": 111, "metal_surface_energy_J_per_m2": 0.52, "ceramic_surface_energy_mean_of_both_faces_J_per_m2": 0.47, "first_layer_above_highest_ceramic_atom_angstrom": 3.11, "first_layer_to_nearest_ceramic_atom": {"In–Na": {"least_angstrom": 3.35, "mean_angstrom": 3.84, "film_atoms": 14, "film_atoms_near_the_least": 7, "near_means_within_angstrom": 0.35}, "In–Cl": {"least_angstrom": 2.99, "mean_angstrom": 3.8, "film_atoms": 14, "film_atoms_near_the_least": 5, "near_means_within_angstrom": 0.35}}, "in_the_top_angstrom_of_a_cell_of_the_bare_face": "1 Cl and 1 Na", "area_angstrom2": 131.5, "film_principal_strains": [0.0195, -0.0301], "angle_as_laid_between_film_shortest_in_plane_bond_and_face_shortest_repeat_degrees": 58.8, "k_mesh": [5, 1, 1], "electron_barrier_with_HSE06_edges_eV": 2.42, "ceramic_HSE06_gap_on_its_mesh_eV": 6.65, "barrier_range_over_the_middle_atoms_eV": 0.24, "barrier_definition": "The bulk's HSE06 conduction edge, lined up on the electrostatic potential at the slab's middle atoms, less the slab's r²SCAN+rVV10 Fermi level. The range is the span of those atoms' line-ups. That span is between single sites of a thin, relaxed slab, and isn't the mean's error. In 173 test designs the innermost atoms alone moved the mean by at most about 0.25 eV.", "structure_relaxed_by_PET_MAD": {"cell_angstrom": [[0.0, 5.567, 0.0], [-23.62, 0.0, 0.0], [0.0, 0.0, 30.202]], "elements": ["Na", "Na", "Na", "Na", "Na", "Na", "Cl", "Cl", "Cl", "Cl", "Cl", "Cl", "Na", "Na", "Na", "Na", "Na", "Na", "Cl", "Cl", "Cl", "Cl", "Cl", "Cl", "Na", "Na", "Na", "Na", "Na", "Na", "Cl", "Cl", "Cl", "Cl", "Cl", "Cl", "Na", "Na", "Na", "Na", "Na", "Na", "Cl", "Cl", "Cl", "Cl", "Cl", "Cl", "Na", "Na", "Na", "Na", "Na", "Na", "Cl", "Cl", "Cl", "Cl", "Cl", "Cl", "In", "In", "In", "In", "In", "In", "In", "In", "In", "In", "In", "In", "In", "In", "In", "In", "In", "In", "In", "In", "In", "In", "In", "In", "In", "In", "In", "In", "In", "In", "In", "In", "In", "In", "In", "In", "In", "In", "In", "In", "In", "In", "In", "In", "In", "In", "In", "In", "In", "In", "In", "In", "In", "In", "In", "In"], "positions_angstrom": [[-17.72, 2.788, 5.679], [-13.784, 2.788, 5.679], [-9.847, 2.788, 5.679], [-5.91, 2.788, 5.679], [-1.974, 2.788, 5.679], [-21.657, 2.788, 5.679], [-17.708, 5.567, 5.5], [-13.771, 5.567, 5.5], [-9.835, 5.567, 5.5], [-5.898, 5.567, 5.5], [-1.961, 5.567, 5.5], [-21.644, 5.567, 5.5], [-19.673, 0.002, 7.423], [-15.737, 0.002, 7.423], [-11.8, 0.002, 7.423], [-7.864, 0.002, 7.423], [-3.927, 0.002, 7.423], [-23.61, 0.002, 7.423], [-19.683, 2.784, 7.505], [-15.747, 2.784, 7.505], [-11.81, 2.784, 7.505], [-7.873, 2.784, 7.505], [-3.937, 2.784, 7.505], [-0.0, 2.784, 7.505], [-17.715, 2.784, 9.481], [-13.778, 2.784, 9.481], [-9.842, 2.784, 9.481], [-5.905, 2.784, 9.481], [-1.968, 2.784, 9.481], [-21.651, 2.784, 9.481], [-17.715, 0.0, 9.481], [-13.778, 0.0, 9.481], [-9.842, 0.0, 9.481], [-5.905, 0.0, 9.481], [-1.968, 0.0, 9.481], [-21.651, 0.0, 9.481], [-19.685, -0.003, 11.441], [-15.76, 0.001, 11.443], [-11.814, 0.006, 11.463], [-7.874, 0.005, 11.478], [-3.933, -0.0, 11.463], [0.011, -0.004, 11.444], [-19.688, 2.78, 11.494], [-15.776, 2.784, 11.492], [-11.834, 2.788, 11.5], [-7.874, 2.788, 11.505], [-3.914, 2.782, 11.5], [0.021, 2.779, 11.494], [-17.741, 2.779, 13.371], [-13.823, 2.788, 13.346], [-9.86, 2.795, 13.345], [-5.885, 2.786, 13.345], [-1.932, 2.775, 13.356], [-21.64, 2.775, 13.375], [-17.742, 5.562, 13.431], [-13.837, 5.572, 13.422], [-9.874, 5.58, 13.437], [-5.871, 5.572, 13.436], [-1.912, 5.56, 13.425], [-21.628, 5.558, 13.434], [-14.589, 5.566, 16.344], [-16.297, 8.348, 16.679], [-18.0, 5.578, 16.363], [-19.732, 8.348, 16.651], [-21.435, 5.578, 16.367], [-23.187, 8.339, 16.676], [-24.86, 5.559, 16.349], [-26.577, 8.324, 16.74], [-28.232, 5.543, 16.42], [-29.922, 8.321, 16.798], [-31.55, 5.54, 16.465], [-33.241, 8.329, 16.809], [-34.856, 5.551, 16.417], [-12.942, 8.337, 16.745], [-14.795, 9.274, 19.332], [-16.468, 6.462, 19.326], [-18.142, 9.289, 19.295], [-19.81, 6.479, 19.33], [-21.48, 9.294, 19.287], [-23.151, 6.471, 19.327], [-24.832, 9.287, 19.317], [-26.508, 6.447, 19.338], [-28.214, 9.264, 19.36], [-29.907, 6.424, 19.359], [-31.624, 9.249, 19.388], [-33.329, 6.418, 19.361], [-35.037, 9.255, 19.372], [-13.109, 6.436, 19.338], [-13.237, 10.152, 22.003], [-14.924, 7.368, 22.003], [-16.611, 10.152, 22.003], [-18.298, 7.368, 22.003], [-19.985, 10.152, 22.003], [-21.672, 7.368, 22.003], [-23.359, 10.152, 22.003], [-25.046, 7.368, 22.003], [-26.734, 10.152, 22.003], [-28.421, 7.368, 22.003], [-30.108, 10.152, 22.003], [-31.795, 7.368, 22.003], [-33.482, 10.152, 22.003], [-35.169, 7.368, 22.003], [-15.088, 5.423, 24.702], [-16.775, 8.206, 24.702], [-18.462, 5.423, 24.702], [-20.149, 8.206, 24.702], [-21.836, 5.423, 24.702], [-23.523, 8.206, 24.702], [-25.21, 5.423, 24.702], [-26.897, 8.206, 24.702], [-28.584, 5.423, 24.702], [-30.272, 8.206, 24.702], [-31.959, 5.423, 24.702], [-33.646, 8.206, 24.702], [-35.333, 5.423, 24.702], [-13.4, 8.206, 24.702]]}, "structure_relaxed_by_DFT": {"cell_angstrom": [[0.0, 5.567, 0.0], [-23.62, 0.0, 0.0], [0.0, 0.0, 30.202]], "elements": ["Na", "Na", "Na", "Na", "Na", "Na", "Cl", "Cl", "Cl", "Cl", "Cl", "Cl", "Na", "Na", "Na", "Na", "Na", "Na", "Cl", "Cl", "Cl", "Cl", "Cl", "Cl", "Na", "Na", "Na", "Na", "Na", "Na", "Cl", "Cl", "Cl", "Cl", "Cl", "Cl", "Na", "Na", "Na", "Na", "Na", "Na", "Cl", "Cl", "Cl", "Cl", "Cl", "Cl", "Na", "Na", "Na", "Na", "Na", "Na", "Cl", "Cl", "Cl", "Cl", "Cl", "Cl", "In", "In", "In", "In", "In", "In", "In", "In", "In", "In", "In", "In", "In", "In", "In", "In", "In", "In", "In", "In", "In", "In", "In", "In", "In", "In", "In", "In", "In", "In", "In", "In", "In", "In", "In", "In", "In", "In", "In", "In", "In", "In", "In", "In", "In", "In", "In", "In", "In", "In", "In", "In", "In", "In", "In", "In"], "positions_angstrom": [[-17.72, 2.788, 5.679], [-13.784, 2.788, 5.679], [-9.847, 2.788, 5.679], [-5.91, 2.788, 5.679], [-1.974, 2.788, 5.679], [-21.657, 2.788, 5.679], [-17.708, 5.567, 5.5], [-13.771, 5.567, 5.5], [-9.835, 5.567, 5.5], [-5.898, 5.567, 5.5], [-1.961, 5.567, 5.5], [-21.644, 5.567, 5.5], [-19.673, 0.002, 7.423], [-15.737, 0.002, 7.423], [-11.8, 0.002, 7.423], [-7.864, 0.002, 7.423], [-3.927, 0.002, 7.423], [-23.61, 0.002, 7.423], [-19.683, 2.784, 7.505], [-15.747, 2.784, 7.505], [-11.81, 2.784, 7.505], [-7.873, 2.784, 7.505], [-3.937, 2.784, 7.505], [-0.0, 2.784, 7.505], [-17.715, 2.784, 9.481], [-13.778, 2.784, 9.481], [-9.842, 2.784, 9.481], [-5.905, 2.784, 9.481], [-1.968, 2.784, 9.481], [-21.651, 2.784, 9.481], [-17.715, 0.0, 9.481], [-13.778, 0.0, 9.481], [-9.842, 0.0, 9.481], [-5.905, 0.0, 9.481], [-1.968, 0.0, 9.481], [-21.651, 0.0, 9.481], [-19.687, -0.002, 11.447], [-15.756, -0.001, 11.459], [-11.815, 0.0, 11.478], [-7.87, 0.001, 11.479], [-3.926, 0.0, 11.46], [0.006, -0.001, 11.448], [-19.692, 2.782, 11.457], [-15.771, 2.782, 11.463], [-11.825, 2.784, 11.467], [-7.86, 2.785, 11.467], [-3.911, 2.784, 11.462], [0.014, 2.782, 11.457], [-17.751, 2.78, 13.364], [-13.816, 2.782, 13.345], [-9.843, 2.784, 13.332], [-5.868, 2.785, 13.34], [-1.928, 2.783, 13.358], [-21.647, 2.781, 13.369], [-17.744, 5.563, 13.362], [-13.819, 5.565, 13.372], [-9.844, 5.569, 13.372], [-5.865, 5.569, 13.37], [-1.936, 5.566, 13.361], [-21.648, 5.564, 13.356], [-14.83, 5.571, 16.36], [-16.492, 8.352, 16.564], [-18.22, 5.579, 16.344], [-19.898, 8.353, 16.5], [-21.614, 5.582, 16.342], [-23.322, 8.354, 16.503], [-25.007, 5.577, 16.349], [-26.72, 8.352, 16.567], [-28.391, 5.57, 16.357], [-30.072, 8.355, 16.651], [-31.744, 5.568, 16.436], [-33.407, 8.357, 16.683], [-35.085, 5.568, 16.428], [-13.126, 8.354, 16.644], [-14.857, 9.317, 19.155], [-16.528, 6.488, 19.144], [-18.219, 9.332, 19.116], [-19.883, 6.513, 19.137], [-21.559, 9.342, 19.102], [-23.231, 6.514, 19.138], [-24.902, 9.334, 19.122], [-26.587, 6.491, 19.144], [-28.266, 9.321, 19.16], [-29.96, 6.467, 19.165], [-31.667, 9.303, 19.197], [-33.369, 6.458, 19.178], [-35.082, 9.302, 19.194], [-13.155, 6.465, 19.164], [-13.113, 10.133, 21.807], [-14.8, 7.35, 21.807], [-16.487, 10.133, 21.807], [-18.174, 7.35, 21.807], [-19.861, 10.133, 21.807], [-21.548, 7.35, 21.807], [-23.236, 10.133, 21.807], [-24.923, 7.35, 21.807], [-26.61, 10.133, 21.807], [-28.297, 7.35, 21.807], [-29.984, 10.133, 21.807], [-31.671, 7.35, 21.807], [-33.358, 10.133, 21.807], [-35.045, 7.35, 21.807], [-14.964, 5.404, 24.506], [-16.651, 8.188, 24.506], [-18.338, 5.404, 24.506], [-20.025, 8.188, 24.506], [-21.712, 5.404, 24.506], [-23.4, 8.188, 24.506], [-25.087, 5.404, 24.506], [-26.774, 8.188, 24.506], [-28.461, 5.404, 24.506], [-30.148, 8.188, 24.506], [-31.835, 5.404, 24.506], [-33.522, 8.188, 24.506], [-35.209, 5.404, 24.506], [-13.277, 8.188, 24.506]]}, "run_times": ["search of a film's placings with PET-MAD (116 atoms): 44 s on 16 vCPUs (AMD EPYC).", "r²SCAN+rVV10 relaxation of a slab, 5 runs (56 to 116 atoms): 44 to 167 s each on 16 vCPUs (AMD EPYC, Intel Xeon).", "r²SCAN+rVV10 relaxation of a joined cell (116 atoms): 138 s on 16 vCPUs (AMD EPYC).", "r²SCAN+rVV10 relaxation of a bare slab, 2 runs (60 atoms): 30 to 33 s each on 16 vCPUs (AMD EPYC).", "r²SCAN+rVV10 relaxation of a bare film in the DFT code, 2 runs (56 atoms): 71 to 74 s each on 16 vCPUs (AMD EPYC).", "r²SCAN+rVV10 single point of a crystal (2 atoms): 5 s on 16 vCPUs (Intel Xeon).", "HSE06 single point of a crystal (2 atoms): 12 s on 16 vCPUs (Intel Xeon).", "r²SCAN+rVV10 single point of a joined cell (116 atoms): 25 s on 16 vCPUs (AMD EPYC)."]}